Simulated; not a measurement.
{"formula": "Pd12Cu6Bi", "space_group": "R-3", "property": "plasma frequency and Fermi velocity", "method": {"name": "r²SCAN", "program": "The DFT code and BoltzTraP2 26.3.1", "known_error": "In our tests on 28 metals, its plasma frequencies missed the measured ones by 13% in the median and were mostly too high, most of all in the magnets Fe and FeSn, at 1.7 and 2.6 times the measured."}, "notes": ["BoltzTraP2 interpolated the bands from 2754 irreducible k-points. The sums over the Fermi surface are at 300 K, without spin–orbit coupling. The plasma frequency is Drude's, unscreened. All electrons are taken to have one mean free path λ, which isn't calculated. Correlations that make electrons heavier are left out."], "structure": {"cell": {"a": 11.88, "c": 6.725}, "sites": [["Pd", "18f", 0.011, 0.1427, 0.6595], ["Pd", "18f", 0.0629, 0.5591, 0.6724], ["Cu", "18f", 0.0332, 0.2798, 0.3282], ["Bi", "3a", 0, 0, 0]], "relaxed_in": "r²SCAN", "starting_structure": "a calculated one from the Alexandria database"}, "values": {"plasma_frequency_eV": 3.34, "rms_fermi_velocity_1e5_m_per_s": 3.1, "resistivity_times_mean_free_path_1e-16_ohm_m2": 15.6, "lowest_plasma_frequency_eV": 3.14, "highest_plasma_frequency_eV": 3.7, "resistivity_times_mean_free_path_along_best_axis_1e-16_ohm_m2": 12.8, "resistivity_times_mean_free_path_along_worst_axis_1e-16_ohm_m2": 17.5}, "ground_state": {"method": "r²SCAN", "program": "dft", "energy_above_hull_meV_per_atom": 42, "magnetic_order": "none"}, "notes_on_the_results": {"notes": ["The plasma frequency is 3.14 eV in the ab plane and 3.70 along c, with a root mean square of 3.34. On their own k-mesh, these sums have 0.64 states per eV and atom at the Fermi level.", "The resistivity times λ is 17.5 × 10⁻¹⁶ Ω m² in the ab plane and 12.8 along c, with a harmonic mean of 15.6."]}, "run_times": {"this_property": ["r²SCAN single point with band energies, 16 runs (19 atoms, 200 k-points): from 27 s (bands at 50 k-points) to 1.9 min (bands at 459 k-points) on 16 vCPUs, summing to 22 min.", "BoltzTraP2, band interpolation and Boltzmann transport, 5 runs (19 atoms, 12 bands): from 6 s (50 irreducible k-points) to 46 s (2,754 irreducible k-points) on 4 vCPUs (Intel Xeon), summing to 85 s.", "Together these used 5.9 vCPU-hours."]}}